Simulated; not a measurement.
{"formula": "In2(TeO3)3", "space_group": "Pnma", "property": "electric field gradients and quadrupole couplings", "method": {"name": "r²SCAN", "program": "dft", "known_error": "In our tests on 74 crystals, 83 quadrupole couplings of various elements lay typically 10% from the measured ones, and within 25% four times in five, though small ones can be far off."}, "notes": ["The gradients are for atoms at rest. Vzz is the tensor's principal value of largest size. A coupling is the size of eQVzz/h, for the isotope's tabulated quadrupole moment Q (Stone, IAEA, INDC(NDS)-0833, 2021). A site's number counts its element's sites in the structure's order.", "Spin–orbit coupling is left out, which can move the gradients at and beside In and Te. In our tests it moved some heavy elements' by next to nothing, and Bi's in Bi₂Se₃ by over half.", "The remaining notes are on the crystal's structure and ground state.", "The gap in r²SCAN is typically 20 to 30% too narrow, by our tests."], "caution": "Some of these results are doubtful; see the notes after them.", "structure": {"cell": {"a": 8.151, "b": 18.334, "c": 5.483}, "sites": [["In", "8d", 0.1872, 0.0632, 0.2065], ["Te", "4c", 0.1535, 0.25, 0.272], ["Te", "8d", 0.1354, 0.6303, 0.1854], ["O", "4c", 0.3552, 0.25, 0.4461], ["O", "8d", 0.065, 0.572, 0.9087], ["O", "8d", 0.1534, 0.1242, 0.5417], ["O", "8d", 0.1772, 0.5414, 0.3757], ["O", "8d", 0.2087, 0.1734, 0.0513]], "relaxed_in": "r²SCAN", "starting_structure": "a calculated one from the Materials Project"}, "values": {"sites": {"In": {"Vzz_1e21_V_per_m2": 4.27, "asymmetry": 0.92, "Vzz_axis": "at 76° to its shortest bond (to O)", "isotope": "115In", "quadrupole_coupling_size_MHz": 79.7, "highest_NQR_line_MHz": 12.3}, "Te1": {"Vzz_1e21_V_per_m2": -46.5, "asymmetry": 0.1}, "Te2": {"Vzz_1e21_V_per_m2": -49.1, "asymmetry": 0.11}, "O1": {"Vzz_1e21_V_per_m2": 8.7, "asymmetry": 0.39, "isotope": "17O", "quadrupole_coupling_size_MHz": 5.39, "highest_NQR_line_MHz": 1.57}, "O2": {"Vzz_1e21_V_per_m2": 8.96, "asymmetry": 0.9, "isotope": "17O", "quadrupole_coupling_size_MHz": 5.54, "highest_NQR_line_MHz": 1.49}, "O3": {"Vzz_1e21_V_per_m2": 10.2, "asymmetry": 0.4, "isotope": "17O", "quadrupole_coupling_size_MHz": 6.3, "highest_NQR_line_MHz": 1.83}, "O4": {"Vzz_1e21_V_per_m2": -9.96, "asymmetry": 0.7, "isotope": "17O", "quadrupole_coupling_size_MHz": 6.17, "highest_NQR_line_MHz": 1.71}, "O5": {"Vzz_1e21_V_per_m2": 11.0, "asymmetry": 0.55, "isotope": "17O", "quadrupole_coupling_size_MHz": 6.79, "highest_NQR_line_MHz": 1.93}}}, "ground_state": {"method": "r²SCAN", "program": "dft", "energy_above_hull_meV_per_atom": 0, "magnetic_order": "none"}, "notes_on_the_results": {"notes": ["By Löwdin's projections, In's p orbital along the axis of Vzz holds 0.38 electrons, and the two across it 0.40 each on average. These counts move charge from anions to cations, so they compare only between sites with like neighbours, and to about 0.03 electron. In our tests an imbalance of under 0.2 electron followed the gradient poorly.", "Where the asymmetry is near 1, Vzz's sign and axis say little."]}, "run_times": {"this_property": ["r²SCAN single point with electric field gradients (56 atoms, 48 k-points): 34 s on 16 vCPUs (AMD EPYC).", "r²SCAN single point (56 atoms, 48 k-points): 52 s on 16 vCPUs (AMD EPYC).", "Together these used 23 vCPU-minutes."]}}